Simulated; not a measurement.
{"fragment": "Ti(HCl)(NH)Cl3", "formula": "TiH2NCl4", "face": "TiN(100)", "about": "Part of a network of reactions for the thermal atomic layer deposition of TiN on itself. The slab was cut from the crystal at rev-vdW-DF2's lattice (a = 4.230 Å), and is 6.4 Å thick, with its lowest 50% of atoms held and N and Ti outermost. In rev-vdW-DF2 it had the lowest surface energy of 6 endings with the film's own formula, of 6 low-index faces that aren't polar, each in its smallest cell. In rev-vdW-DF2's tests of this slab with Cl, CO and an adatom, a finer k-mesh than the energies' moved an energy of adsorption by up to 0.03 eV (1.4%), a wider cell (where the site was the same) by 0.010 eV (0.5%), and more held layers by 0.12 eV (6.2%), where the percentages are of those energies' mean size. Its low work function can bring the program's warning of density in the vacuum, but 7.5 Å more vacuum moved the energies of NH₃, NH₂ and Br by under 0.001 eV (0.1% of their binding). Vibrations are taken on a rigid slab, so by the reduced mass the stretch of a bond to one of its N, other than H's, can be a quarter or more too low.", "method": "Plane-wave PAW DFT. rev-vdW-DF2 made the structures and vibrations, from starts that learned potentials proposed, and r²SCAN+rVV10, optB88-vdW and RPBE are single points on those structures. optB88-vdW is close kin to rev-vdW-DF2, so their agreement shows little, and RPBE has no dispersion, so it binds large fragments too weakly. A star marks what is adsorbed. Each fragment is alone in its cell on a clean face, where a film that grows is crowded and rough. Energies are electronic, with no zero-point energy unless they say so. The slab is Ti48N48, with its lowest 48 atoms held, in a cell of 1.07 nm² by 25 Å, with a dipole correction. Its k-mesh is 2×2 shifted for structures and 3×3 for energies, which are extrapolated from a Gaussian smearing of 0.2 eV. Each energy had a search for lower electronic states. rev-vdW-DF2's also tested for a magnet, and the other methods have spin only where it found one. Free molecules and solids were relaxed in rev-vdW-DF2 too, in cells and meshes of their own, and each method has one cutoff for them and the slab. Atoms count as bonded within 1.22 times the sum of their covalent radii plus 0.1 Å, and hollows of different stacking aren't told apart. Wavenumbers are with the slab held still, so by the reduced mass the stretch of a bond to one of its atoms is too low, by up to about half where that atom is much the lighter.", "search": "The learned potential PET-MAD relaxed 112 starts, which were made by docking it at random sites. It then tried 96 changes to the lowest. Another learned potential relaxed 144 more starts. DFT relaxed 2 of the proposed structures.", "known_errors": ["Against 9 binding energies of H, O and small molecules on Ru, Rh and Ir, derived from measurements, the mean absolute error was 0.33 eV (29% of the mean size) in rev-vdW-DF2, 0.49 (43%) in r²SCAN+rVV10, 0.33 (29%) in optB88-vdW and 0.29 (25%) in RPBE. In rev-vdW-DF2, all of them were too strong. RPBE's error is mostly that of NH₃ and two alkanes, which it binds too weakly or not at all. In rev-vdW-DF2, 7 differences between them of over 0.2 eV (0.61 on average) were 25% off, and 100% had the right sign. So rev-vdW-DF2 missed our pass mark (0.2 eV and 25%, with differences under 50% off and 85% right in sign). Trends between faces are barely tested. No measured case had a halogen, a precursor or a large ligand, or was on Mo or a compound.", "In all 26 whole reactions that were checked against tabulated enthalpies (of metal halides, carbonyls and RuO₄), all four methods put the way from the gaseous precursor to the film too far uphill, by a mean 1.6 to 1.9 eV a molecule (47% to 57% of the mean size). Their spread doesn't show this error, and how it's shared among the steps is unknown.", "A random 75 early fragments were searched again, about three times as hard and from another seed. In rev-vdW-DF2 that found a state over 0.1 eV lower (3% of a mean formation energy) in 6 of them, by at most 0.8 eV. The larger ones among them had had about 50 to 65 starts on PET-MAD, where later ones have 112."], "first_starts_that_became_something_else_on_PET-MAD": {"Ti(NH)Cl4* + H*": 42, "Ti(NH2)Cl4*": 12, "Ti(NH)Cl3* + HCl*": 10, "Ti(NH)Cl3* + Cl* + H*": 9, "others": 10}, "formation_energy_eV": {"reaction": "Ti(solid) + 4 HCl(g) + NH3(g) → Ti(HCl)(NH)Cl3* + 2.5 H2(g)", "rev-vdW-DF2": -7.68, "r²SCAN+rVV10": -8.51, "optB88-vdW": -8.18, "RPBE": -5.55, "range": "2.96 eV, 40% of their mean size (0.83 eV without RPBE)", "signs": "agree"}, "in_rev-vdW-DF2": {"bonded": "Ti to 1 N and 4 Ti; Cl to 1 Ti (×3); N to 1 Ti", "bonds_to_the_slab_Å": {"Ti1–N(s)": [1.99], "Ti1–Ti(s)": [2.83, 3.05, 3.07, 3.15], "Cl4–Ti(s)": [2.49], "Cl5–Ti(s)": [2.49], "Cl6–Ti(s)": [2.51], "N7–Ti(s)": [1.99]}, "own_bonds_Å": {"Ti1–Cl2": 2.83, "Cl2–H3": 1.3, "Ti1–Cl4": 2.52, "Ti1–Cl5": 2.42, "Ti1–Cl6": 2.45, "Ti1–N7": 1.85, "N7–H8": 1.02}, "bader_charge_e": -1.1, "bader_charges_e": {"Ti1": 1.8, "Cl2": -0.28, "H3": 0.31, "Cl4": -0.69, "Cl5": -0.66, "Cl6": -0.68, "N7": -1.25, "H8": 0.36}, "work_function_eV": {"clean": 3.17, "with_it": 3.94}, "d_band_centre_of_the_bonded_atoms_when_clean_eV": 0.79, "largest_move_of_a_slab_atom_Å": 0.26, "wavenumbers_cm-1": "53 57 83 98 101 112 149 166 179 184 192 205 216 233 244 280 331 345 453 465 621 677 2767 3405", "structure_Å": "Ti1 0.00 0.00 2.10; Cl2 0.16 -0.02 4.93; H3 0.28 -1.31 4.87; Cl4 -2.44 -0.50 2.49; Cl5 -0.62 2.31 2.46; Cl6 0.32 -2.40 2.47; N7 1.82 0.35 2.08; H8 2.55 0.49 2.79; Ti(s) -2.30 -0.47 0.00; Ti(s) -0.59 2.11 -0.02; Ti(s) 1.97 0.38 0.10; Ti(s) 0.27 -2.20 -0.03; N(s) -0.15 -0.04 0.12"}, "run_times": ["a search for a fragment's poses with the learned potential PET-MAD (104 atoms): 746 s on 16 vCPUs (Intel Xeon).", "relaxations with a learned potential, and not DFT (104 atoms): 29 s on one shared H100.", "rev-vdW-DF2 relaxation of a slab, 3 runs (96 to 104 atoms): 72 to 210 s each on 16 vCPUs (AMD EPYC, Intel Xeon).", "rev-vdW-DF2 single point on a slab, with a search for lower electronic states, 3 runs (96 to 104 atoms): 53 to 1,037 s each on 16 vCPUs (AMD EPYC, Intel Xeon).", "r²SCAN+rVV10 single point on a slab, with a search for lower electronic states, 2 runs (96 to 104 atoms): 141 to 167 s each on 16 vCPUs (AMD EPYC).", "optB88-vdW single point on a slab, with a search for lower electronic states, 2 runs (96 to 104 atoms): 53 to 194 s each on 16 vCPUs (AMD EPYC, Intel Xeon).", "RPBE single point on a slab, with a search for lower electronic states, 2 runs (96 to 104 atoms): 64 to 125 s each on 16 vCPUs (Intel Xeon).", "rev-vdW-DF2 force constants of an adsorbate by finite differences in the DFT code, 2 runs (104 atoms): 345 to 351 s each on 16 vCPUs (AMD EPYC)."]}